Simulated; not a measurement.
{"formula": "FeSc7Cl12", "space_group": "R-3", "property": "refractive index and optical absorption", "method": {"name": "r²SCAN by independent particles, moved to HSE06's gap, without excitons, local fields, phonons or spin–orbit coupling", "program": "dft", "known_error": "We have no test on magnets, and in our tests on 54 other crystals with direct gaps over 1.2 eV, it missed the refractive index measured below the gap by 3% on average."}, "notes": ["HSE06 can hold up moments and open a false gap in a compound that is really a metal, as many with one d electron or a mixed valence are.", "The onsets share the error of HSE06's gap. In our tests on 44 magnetic insulators of 3d metals, HSE06 missed the measured gap, mostly an edge of absorption, by 0.7 eV on average, and was usually too wide.", "The remaining notes are on the crystal's structure and ground state.", "r²SCAN can choose the wrong magnetic order, or give one to a crystal that really has none."], "caution": "Some of these results are doubtful; see the notes after them.", "structure": {"cell": {"a": 13.297, "c": 9.189}, "sites": [["Fe", "3a", 0, 0, 0], ["Sc", "3b", 0, 0, 0.5], ["Sc", "18f", 0.0437, 0.1664, 0.8572], ["Cl", "18f", 0.0213, 0.5851, 0.6573], ["Cl", "18f", 0.0468, 0.1693, 0.3363]], "relaxed_in": "r²SCAN", "starting_structure": "a guess, made by putting other elements into another crystal's structure, and relaxing or resizing it with learned potentials"}, "values": {"refractive_index_at_long_wavelengths": 2.79, "electronic_permittivity": 8.05, "refractive_index_at_589_nm": 2.85, "refractive_index_at_589_nm_by_polarisation": {"across c": 2.86, "along c": 2.85}, "birefringence_at_long_wavelengths": 1.062, "birefringence_at_589_nm": 0.037, "abbe_number": null, "onset_of_direct_absorption_at_1_per_μm_eV": 0.53, "onset_above_band_gap_eV": 0.03, "onset_of_direct_absorption_at_10_per_μm_eV": 2.12, "direct_absorption_at_589_nm_per_μm": 8.7, "efficiency_of_an_ideal_solar_cell_0.5_μm_thick_by_direct_absorption_percent": 11.2}, "ground_state": {"method": "r²SCAN", "program": "dft", "energy_above_hull_meV_per_atom": 0, "magnetic_order": "antiferromagnetic"}, "notes_on_the_results": {"notes": ["Every transition is moved up by 0.34 eV, which makes the least direct gap 0.52 eV, as in HSE06. The band gap in HSE06 is 0.50 eV, and without phonons nothing is absorbed between the two.", "The transition across r²SCAN's least direct gap is weak: its Kane energy 2|p|²/m is 0.05 eV, as a mean over polarisations (0.00 across c and 0.16 along c). That is summed over the 4 transitions within about 0.03 eV of the lowest. The first transition at that point whose mean Kane energy is 1 eV or more lies 2.82 eV higher.", "Some polarisation reaches 1 per μm at 0.52 eV, and at 0.82 eV all of them do, a spread of 0.30 eV. By axis, it is first reached at 0.59 eV across c and 0.52 eV along c.", "Up to 8 eV, the mean ε₂, smoothed by 0.1 eV, has peaks of 6.6 at 0.7 eV, 4.1 at 2.4 eV, 6.2 at 3.6 eV and 1.6 at 5.2 eV.", "Light of 589 nm lies above the direct gap, so the index there is the real part of a complex one, which we haven't tested and which can change fast with the wavelength. The mean index doesn't rise from 656 nm to 486, where it is 2.77 and 2.16, so it has no Abbe number.", "The mean indices, the absorption, its onsets and the efficiency are from n and k averaged over the three principal polarisations, whose permittivities are the eigenvalues of the complex tensor. The electronic permittivity is the mean of those eigenvalues in the static limit, and so needn't be the mean index squared. At 589 nm the three polarisations have indices of 2.84, 2.85 and 2.87, and coefficients 4πk/λ of 11, 4.1 and 11 per μm. The calculated state has less symmetry than the space group, so the principal polarisations aren't those that the space group singles out, and this spectrum is that of one domain. A figure across c is from ε averaged over that plane. The onsets that are given for single polarisations are for linear ones, which needn't be these. Where the polarisations differ much, a real film or powder can be far from their mean, depending on its grains' size and orientation.", "Sunlight (AM1.5G) offers 66.8 mA/cm² above the band gap of 0.50 eV, of which a film 500 nm thick on a mirror, with no reflection at its front, absorbs 52.1. With only the radiative loss of a perfect absorber with that gap, a film's efficiency would be 11.2%. That is as uncertain as the absorption near the edge.", "The shift exceeds the gap that it corrects, so the strength of the absorption near the edge is uncertain. Where that absorption is strong, the index is uncertain too, even at long wavelengths. In a magnet one shift for all transitions is crude, and those within an ion's own shell, which colour many such crystals, are missing.", "The order of its spins splits polarisations that the given structure makes alike, so the spread of the onsets is unsure, and the birefringence may owe something to that order.", "The remaining notes are on the crystal's structure and ground state.", "Without a U, the gap in r²SCAN of a compound with moments on an open d shell can be several times too narrow."]}, "run_times": {"this_property": ["HSE06 single point with band energies, 3 runs (40 atoms, 4 k-points, spin-polarised): from 1.9 min to 5.5 min (both of those: bands at 5 k-points) on 32 vCPUs (Intel Xeon), summing to 10 min.", "PBEsol+U single point, 4 runs (40 atoms, 4 k-points, spin-polarised): 19 to 33 s each on 4 vCPUs (Intel Xeon), summing to 98 s.", "PBEsol+U search for the lowest filling of the orbitals (40 atoms, 4 k-points, spin-polarised, light settings): 41 s on 4 vCPUs (Intel Xeon).", "r²SCAN single point with independent-particle optics (40 atoms, 108 k-points, 429 bands, k·p interpolation between the k-points, spin-polarised): 16 min on 16 vCPUs (Intel Xeon).", "r²SCAN single point with independent-particle optics (40 atoms, 108 k-points, 1 k-point for the optics, 129 empty bands, spin-polarised): 12 min on 16 vCPUs (AMD EPYC).", "Together these used 13 vCPU-hours."]}}